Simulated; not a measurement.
{"formula": "Ag2O", "space_group": "Pn-3m", "property": "point defect", "of": {"defect": "interstitial O"}, "method": {"name": "HSE06 supercell at one k-point, with the atoms held where r²SCAN left them after a search in PBEsol, and corrected for its size", "program": "VASP 6.6.1, with our DFT code for the band gap and the permittivities, and pydefect 0.10.1 for the correction", "known_error": "This sort of defect wasn't checked systematically, but donors' levels deeper than 0.1 eV were 0.3 eV from measured ones on average, and anion vacancies' 0.5 eV."}, "notes": ["Charges from +2 to −2 were calculated, in a supercell of 48 atoms whose images lie 9.5 Å apart. There, at one mean-value k-point, away from Γ, VASP relaxed 19 defect structures with PBEsol, and then, with r²SCAN, the best at each charge that the defect held. A relaxation stops, often at its first step in the second functional, once it is predicted to gain under 4 meV more in the first or 8 meV in the second, and that gain is counted. One that runs out of steps may have up to 50 meV left. The size correction (after Kumagai and Oba) uses a static permittivity of 6.9, from our DFT code's perturbation theory with r²SCAN. That functional gives this crystal a direct gap of only 0.24 eV, so the permittivity is a rough one, from a coarse k-mesh that avoids the points of high symmetry.", "Each charge's spin was chosen at a k-point that splits degenerate levels, and in PBEsol unless another came close there, so a higher one may be the true one. Only the nearest neighbours are listed, so longer bonds may be left out.", "The remaining notes are on the crystal's structure and ground state.", "r²SCAN puts Cu's and Ag's filled d levels too high, so such a compound's gap is typically 0.8 to 1.5 eV too narrow, and can close."], "caution": "Some of these results are doubtful; see the notes after them.", "structure": {"origin_choice": 2, "cell": {"a": 4.757}, "sites": [["Ag", "4b", 0, 0, 0], ["O", "2a", 0.25, 0.25, 0.25]], "relaxed_in": "r²SCAN", "starting_structure": "a measured one from the Crystallography Open Database"}, "values": {"host_band_gap_eV": 1.14, "stable_charges": [1, 0, -1], "transition_levels": [{"charges": "+1/0", "above_valence_band_eV": 0.03, "below_conduction_band_eV": 1.12}, {"charges": "0/-1", "above_valence_band_eV": 1.04, "below_conduction_band_eV": 0.11}]}, "ground_state": {"method": "r²SCAN", "program": "our DFT code", "energy_above_hull_meV_per_atom": 0, "magnetic_order": "none"}, "notes_on_the_results": {"notes": ["VASP then ran HSE06 on three of the defect's structures and on the perfect cell, with the atoms held. Those are the states that were stable in r²SCAN or might become so, and the hybrid hasn't tested any other charge. The valence-band top is the perfect cell's highest level, moved by r²SCAN's step from its k-point to the true top, and the gap of 1.1 eV is HSE06's by our DFT code.", "As the Fermi level rises through the gap, the defect's charge goes from +1 to 0, then −1. (+1/0) lies 0.03 eV above the valence-band top and 1.12 eV below the conduction-band bottom. (0/−1) lies 1.04 eV above the valence-band top and 0.11 eV below the conduction-band bottom.", "Counting from the valence-band top, the study from r²SCAN's energies, in the same gap, has (+1/0) at 0.36 eV; (0/−1) at 1.12 eV.", "At a charge of −1, with one unpaired electron and 62% of the atoms' spin on one O and one Ag, it has 4 Ag at 2.12 to 2.51 Å, and one Ag atom has moved 1.0 Å towards it. At a charge of 0, it has 2 Ag at 2.06 Å. At a charge of +1, with one unpaired electron and 53% of the atoms' spin on one O and two Ag, it has 3 Ag at 2.07 to 2.21 Å.", "At a charge of +2, 0 and −2 at least one starting structure didn't settle, or rearranged the whole cell, and is left out.", "The level (+1/0) lies so near the valence-band top that the charge +1 may not be stable. The level (0/−1) lies so near the conduction-band bottom that the charge −1 may not be stable."]}, "run_times": {"this_property": ["Our DFT code, r²SCAN single point (6 atoms, 5×5×5 k-mesh): 7 s on 4 vCPUs (Intel Xeon).", "Our DFT code, HSE06 single point (6 atoms, 128 k-points): 10 s on 16 vCPUs (AMD EPYC).", "Our DFT code, r²SCAN single point with band energies (6 atoms, 256 k-points, bands at 4 k-points): 9 s on 4 vCPUs (Intel Xeon).", "Our DFT code, r²SCAN DFPT permittivity and Born charges with their ground state (6 atoms, 5×5×5 k-mesh): 2.3 min on 4 vCPUs (Intel Xeon).", "Our DFT code, r²SCAN DFPT Γ-point phonons with their ground state (6 atoms, 5×5×5 k-mesh): 10 min on 4 vCPUs (Intel Xeon).", "pydefect, finite-size charge corrections, 18 runs: 2 to 4 s each on 4 vCPUs (Intel Xeon), summing to 45 s.", "Its runs, timed or not, include those on the perfect crystal, and the semilocal search for the defect's structures."]}}